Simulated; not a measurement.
{"formula": "Ni3CoSe6", "space_group": "R3", "property": "plasma frequency and Fermi velocity", "method": {"name": "r²SCAN", "program": "The DFT code and BoltzTraP2 26.3.1", "known_error": "In our tests on 28 metals, its plasma frequencies missed the measured ones by 13% in the median and were mostly too high, most of all in the magnets Fe and FeSn, at 1.7 and 2.6 times the measured."}, "notes": ["BoltzTraP2 interpolated the bands from 568 irreducible k-points. The sums over the Fermi surface are at 300 K, without spin–orbit coupling. The plasma frequency is Drude's, unscreened. All electrons are taken to have one mean free path λ, which isn't calculated. Correlations that make electrons heavier are left out.", "These are the figures of the magnetic order that is given, and can change much with that order.", "The remaining notes are on the crystal's structure and ground state.", "Without a U, r²SCAN can turn an insulating sulfide or selenide with moments into a metal, as r²SCAN did GaV₄S₈ in our tests, though most such metals had no gap in HSE06 either.", "r²SCAN can give a metal moments that are too large, or that the real one lacks, and can choose the wrong order."], "caution": "The crystal's structure or ground state is in some doubt; see the notes after the results.", "values": {"plasma_frequency_eV": 2.29, "rms_fermi_velocity_1e5_m_per_s": 2.61, "resistivity_times_mean_free_path_1e-16_ohm_m2": 26.5, "lowest_plasma_frequency_eV": 2.22, "highest_plasma_frequency_eV": 2.43, "resistivity_times_mean_free_path_along_best_axis_1e-16_ohm_m2": 23.9, "resistivity_times_mean_free_path_along_worst_axis_1e-16_ohm_m2": 27.9, "spin_polarisation_of_current_percent": 2}, "structure": {"cell": {"a": 6.119, "c": 15.954}, "sites": [["Ni", "3a", 0, 0, 0], ["Ni", "3a", 0, 0, 0.1949], ["Ni", "3a", 0, 0, 0.4981], ["Co", "3a", 0, 0, 0.6933], ["Se", "9b", 0.0037, 0.698, 0.5974], ["Se", "9b", 0.0245, 0.3553, 0.7624]], "relaxed_in": "r²SCAN", "starting_structure": "a calculated one from the Alexandria database"}, "ground_state": {"method": "r²SCAN", "program": "dft", "energy_above_hull_meV_per_atom": 64, "magnetic_order": "ferromagnetic", "kind_of_order_is_decided_in_this_method": false}, "notes_on_the_results": {"notes": ["The plasma frequency is 2.22 eV in the ab plane and 2.43 along c, with a root mean square of 2.29.", "The resistivity times λ is 27.9 × 10⁻¹⁶ Ω m² in the ab plane and 23.9 along c, with a harmonic mean of 26.5.", "The mean plasma frequency is 1.64 eV for the majority spin and 1.61 eV for the minority spin, which add in squares. In these sums the two spins have 0.20 and 0.30 states per eV and atom, with root-mean-square velocities of 2.94 and 2.37 × 10⁵ m/s. With one relaxation time, the current's spin polarisation is 2%, in favour of the majority spin.", "The remaining notes are on the crystal's structure and ground state.", "The magnetic order is undecided, since the lowest states are too close to rank with confidence."]}, "run_times": {"this_property": ["r²SCAN single point with band energies, 5 runs (10 atoms, 8×8×8 k-mesh, spin-polarised): from 43 s (bands at 74 k-points) to 85 s (bands at 320 k-points) on 16 vCPUs (AMD EPYC), summing to 5.7 min.", "BoltzTraP2, band interpolation and Boltzmann transport, 3 runs (10 atoms, 9 bands): from 4 s (568 irreducible k-points) to 6 s (226 irreducible k-points) on 4 vCPUs (AMD EPYC), summing to 16 s.", "Together these used 91 vCPU-minutes."]}}